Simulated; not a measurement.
{"formula": "Sr7W4O19", "space_group": "C2/m", "property": "band gap under pressure", "method": {"name": "r²SCAN, from cells of slightly less and more volume with the shape and atoms relaxed, at 0 K", "program": "dft", "known_error": "In our tests of r²SCAN on nine mostly stiff crystals without moments, the gap's dE/d ln V was on average 1.0 eV from the measured one and its dE/dP 7 meV per GPa, though a soft crystal's error per GPa can be many times that."}, "notes": ["The slopes leave out spin–orbit coupling, which can change them.", "The remaining notes are on the crystal's structure and ground state.", "In a wide-gap oxide of Ti, V, Nb, Ta, Mo or W, the gap in r²SCAN is typically 0 to 15% below the measured edge of absorption, by our tests."], "caution": "Some of these results are doubtful; see the notes after them.", "structure": {"cell": {"a": 13.728, "b": 5.597, "c": 10.442, "beta": 98.17}, "sites": [["Sr", "2a", 0, 0, 0], ["Sr", "4i", 0.0829, 0, 0.6615], ["Sr", "4i", 0.2924, 0, 0.9125], ["Sr", "4i", 0.3604, 0, 0.5474], ["W", "4i", 0.1748, 0, 0.2825], ["W", "4i", 0.4638, 0, 0.1808], ["O", "2b", 0, 0.5, 0], ["O", "4i", 0.1007, 0, 0.4277], ["O", "4i", 0.1949, 0, 0.1118], ["O", "4i", 0.4535, 0, 0.3559], ["O", "8j", 0.0713, 0.2598, 0.2149], ["O", "8j", 0.1219, 0.2549, 0.8706], ["O", "8j", 0.2426, 0.2582, 0.6539]], "relaxed_in": "r²SCAN", "starting_structure": "a calculated one from the Materials Project"}, "values": {"gap_slope_with_pressure_meV_per_GPa": 12.3, "gap_slope_with_log_volume_eV": -1.4, "least_direct_gap_slope_with_log_volume_eV": -0.9, "hydrostatic_bulk_modulus_GPa": 113}, "ground_state": {"method": "r²SCAN", "program": "dft", "energy_above_hull_meV_per_atom": 4, "band_gap_eV": 3.21, "band_gap_with_spin_orbit_eV": 3.17, "magnetic_order": "none"}, "notes_on_the_results": {"notes": ["With 2% less and more volume (steps of 0.02 in ln V), and the shape and atoms relaxed, the pressure changes by +2.40 and −2.13 GPa, which is a bulk modulus of 113 GPa. Each 1% of volume changes a by 0.40%, b by 0.32% and c by 0.28%, and the angles too.", "The r²SCAN gap changes by +30 meV when squeezed and by −26 meV when stretched, so dE/d ln V is −1.40 eV and dE/dP is 12.3 meV per GPa.", "The least direct gap changes by +20 meV when squeezed and by −16 meV when stretched, so its dE/d ln V is −0.90 eV and its dE/dP is 7.9 meV per GPa.", "A slope of under 1 eV in the volume is within the method's error, so even its sign is unsure."]}, "run_times": {"this_property": ["r²SCAN relaxation in a fixed cell, 7 runs (30 atoms, 98 k-points): from 25 s (4 steps) to 46 s (6 steps) on 16 vCPUs (AMD EPYC), summing to 4.2 min.", "r²SCAN single point with band energies, 3 runs (30 atoms, 30 k-points): from 12 s (bands at 42 k-points) to 18 s (bands at 44 k-points) on 16 vCPUs (AMD EPYC), summing to 44 s.", "Together these used 79 vCPU-minutes."]}}